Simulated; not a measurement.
{"formula": "Mg2Al2Se4S", "space_group": "P-3m1", "property": "spin–orbit splittings at the band edges", "method": {"name": "r²SCAN with spin–orbit coupling", "program": "dft", "known_error": "In our tests on 11 semiconductors with no atom heavier than tellurium, r²SCAN's split-off energies were typically 5% under the measured ones (in Carrier and Wei, arXiv:cond-mat/0403409), while its gaps are usually too narrow, and its spin splittings have had only one test against measurement (Sakano et al., arXiv:1205.3005)."}, "notes": ["The bands, and so the gap, were made self-consistent with spin–orbit coupling, with no atom moved.", "The crystal has an inversion, which with time reversal keeps every level twofold, so no band's spins are split.", "The remaining notes are on the crystal's structure and ground state.", "The gap in r²SCAN+rVV10 is typically 20 to 30% too narrow, by our tests."], "values": {"r²SCAN_gap_without_the_coupling_eV": 2.09, "r²SCAN_gap_with_the_coupling_eV": 1.97, "valence_top_at": "Γ", "conduction_bottom_at": "Γ", "valence_spin_splitting_meV": 0, "valence_spin_splitting_coefficient_α_eV_Å": 0, "conduction_spin_splitting_meV": 0, "conduction_spin_splitting_coefficient_α_eV_Å": 0}, "structure": {"cell": {"a": 3.83, "c": 15.908}, "sites": [["Mg", "2d", "1/3", "2/3", 0.0931], ["Al", "2d", "1/3", "2/3", 0.673], ["Se", "2d", "1/3", "2/3", 0.3944], ["Se", "2d", "1/3", "2/3", 0.8165], ["S", "1a", 0, 0, 0]], "relaxed_in": "r²SCAN+rVV10", "starting_structure": "a calculated one, made by putting other elements into a structure from the Materials Project or the Crystallography Open Database and relaxing it with the learned potential PET-OMat"}, "ground_state": {"method": "r²SCAN+rVV10", "program": "dft", "energy_above_hull_meV_per_atom": 29, "magnetic_order": "none"}, "notes_on_the_results": {"notes": ["Without the coupling, neither edge is a threefold level that lies clear of the other bands, so no split-off energy is given."]}, "run_times": {"this_property": ["r²SCAN single point, 2 runs (9 atoms): 6 s (72 k-points) and 9 s (225 k-points) on 4 vCPUs (AMD EPYC).", "r²SCAN single point with band energies, 2 runs (9 atoms, 72 k-points): 8 s (bands at 3 k-points) and 10 s (bands at 38 k-points) on 4 vCPUs (AMD EPYC).", "r²SCAN+SOC single point with band energies (9 atoms, 72 k-points, with a search for the band edges over many further k-points): 7 s on 16 vCPUs (AMD EPYC).", "Together these used 4.1 vCPU-minutes."]}}